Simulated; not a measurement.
{"formula": "Ti3ZnGa2", "space_group": "P4/mmm", "property": "optical response and colour of a metal", "method": {"name": "r²SCAN", "program": "dft", "known_error": "In our tests on 21 metals, its reflectance near 633 nm missed the measured one by 4 percentage points in the median, but by 19 to 28 in copper, TiN and AuAl₂, and in an earlier test by 38 in VN."}, "notes": ["The spectrum is that of independent particles, without local fields or spin–orbit coupling. The free electrons' damping isn't calculated, but taken as 0.1 eV. The transitions between bands are smeared by 0.1 eV, and their lifetimes, which would smooth peaks and dips, are left out.", "A reflectance is a flat surface's at normal incidence, and the colour is that of its mirror reflection in daylight. They and ε are means over polarisations. The film is free-standing and has that mean ε, and the sunlight is AM1.5G. The sphere is far smaller than the wavelength, and a value for a range is a mean over photon energy.", "These are the figures of the magnetic order that is given, and can change much with that order. The plasma energy and colour can be far off if the moments are false.", "The lowest plasmon is taken as the first energy at which ε₁ rises through zero with an ε₂ under 2, or under 5 if that zero is sharp. The strongest peak of energy loss can lie far higher. Over 8 eV ε₁ often grazes zero, so the plasmon can be many eV wide, and another zero could have counted. Its energy hasn't been tested against measurement.", "The remaining notes are on the crystal's structure and ground state.", "r²SCAN can give a metal moments that are too large, or that the real one lacks, and can choose the wrong order."], "caution": "The crystal's structure or ground state is in some doubt; see the notes after the results.", "structure": {"cell": {"a": 2.799, "c": 11.864}, "sites": [["Ti", "1a", 0, 0, 0], ["Ti", "2g", 0, 0, 0.3342], ["Zn", "1d", 0.5, 0.5, 0.5], ["Ga", "2h", 0.5, 0.5, 0.1662]], "relaxed_in": "r²SCAN", "starting_structure": "a calculated one from the Alexandria database"}, "values": {"unscreened_plasma_energy_of_free_electrons_eV": 3.73, "least_unscreened_plasma_energy_over_polarisations_eV": 2.32, "polarisation_of_plasmon_and_onset": "across c", "lowest_plasmon_eV": 15.65, "interband_onset_eV": null, "reflectance_percent": {"450 nm": 49, "550 nm": 48, "633 nm": 49, "650 nm": 49}, "permittivity_at_633_nm": {"ε1": 2.4, "ε2": 17}, "interband_ε2": {"0.5 eV": 49, "0.75 eV": 43, "1 eV": 31, "1.25 eV": 23, "1.5 eV": 23, "2 eV": 17, "3 eV": 14, "5 eV": 11}, "colour_CIELAB": {"L*": 75, "a*": 0, "b*": -1, "C*": 1}, "sunlight_absorbed_by_an_opaque_piece_percent": 45, "daylight_through_a_10_nm_film_percent": 26, "width_of_hyperbolic_range_eV": 0.0, "absorption_of_a_small_sphere_in_water_um2_per_um3": {"400 to 700 nm": 15, "700 to 1350 nm": 5.9}, "mean_interband_ε2_from_800_to_2500_nm": 33}, "ground_state": {"method": "r²SCAN", "program": "dft", "energy_above_hull_meV_per_atom": 24, "magnetic_order": "antiferromagnetic", "kind_of_order_is_decided_in_this_method": false}, "notes_on_the_results": {"notes": ["The free electrons' plasma energy is 3.73 eV (4.3 across c and 2.3 along c). The plasmon is given for light polarised across c, where the crystal conducts best. That polarisation's ε₁ first rises through zero at 1.21 eV, but with an ε₂ of 24 that is too damped to count as a plasmon. The lowest zero that is sharp, or has little loss, is the plasmon at 15.65 eV.", "Up to 8 eV, the mean ε₂ of the transitions between bands has a local peak of 15 at 5.8 eV. For light polarised across c, the ε₂ of the transitions between bands is already over 1 at 0.3 eV, the lowest energy that is looked at, so no onset is given. A clear window, in which it stays under 1 just above the plasmon, is looked for only where the plasmon lies under 5 eV.", "At 633 nm, by axis, ε is 3.7 + 16i across c and −0.30 + 20i along c. Depending on the polarisation, it reflects 46% across c and 54% along c, a contrast of 8 points.", "The absorption of a small sphere of it in water has no strong, clear peak between 0.5 and 5 eV, but rises to 36 μm² per μm³ by 5 eV. The sphere's plasmon needs ε₁ near −3.5 and a small ε₂.", "From 1.94 eV to 2.42 eV, ε₁ is negative for one polarisation and positive for another, and that is the widest of several such stretches. But to count as hyperbolic it has to be larger in size than ε₂ in both, and no such range is 0.05 eV wide. Within that stretch it comes nearest at 2.20 eV, where ε is 5.9 + 17i across c and −2.0 + 16i along c.", "The remaining notes are on the crystal's structure and ground state.", "The magnetic order is undecided, since the lowest states are too close to rank with confidence."]}, "run_times": {"this_property": ["r²SCAN single point with independent-particle optics (12 atoms, 800 k-points, 163 bands, k·p interpolation between the k-points, spin-polarised): 1.8 min on 16 vCPUs (AMD EPYC)."]}}